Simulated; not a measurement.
{"formula": "Ba2HoCu3O7", "space_group": "Pmmm", "property": "band gap", "method": {"name": "HSE06, without phonons or spin–orbit coupling", "program": "our DFT code", "known_error": "In our tests HSE06 left no gap in two magnets that are measured to have one of about 1 eV or more."}, "notes": ["The calculation keeps the crystal's symmetry, so it could miss a gap that needs orbitals or charges to order, or atoms to pair.", "The remaining notes are on the crystal's structure and ground state.", "Ho is calculated as trivalent, with its 4f electrons held in the core, so their moment and levels are left out. Its PAW file is pslibrary's, regenerated with an added f projector that was set by agreement with VASP.", "Without a U, r²SCAN can turn an insulating oxide or halide with moments into a metal.", "r²SCAN can give a metal moments that are too large, or that the real one lacks, and can choose the wrong order."], "caution": "Some of these results are doubtful; see the notes after them.", "structure": {"cell": {"a": 3.811, "b": 3.863, "c": 11.622}, "sites": [["Ba", "2q", 0, 0, 0.3174], ["Ho", "1a", 0, 0, 0], ["Cu", "1h", 0.5, 0.5, 0.5], ["Cu", "2t", 0.5, 0.5, 0.1442], ["O", "1d", 0.5, 0, 0.5], ["O", "2r", 0, 0.5, 0.1207], ["O", "2s", 0.5, 0, 0.1211], ["O", "2t", 0.5, 0.5, 0.3408]], "relaxed_in": "r²SCAN", "starting_structure": "a calculated one from the Materials Project"}, "values": {"band_gap_eV": 0.0, "sizes_of_the_largest_moments_within_atomic_spheres_μB": {"Cu": 0.66}}, "ground_state": {"method": "r²SCAN", "program": "our DFT code", "energy_above_hull_meV_per_atom": 11, "band_gap_eV": 0.0, "magnetic_order_without_4f_moments": "antiferromagnetic"}, "notes_on_the_results": {"notes": ["HSE06's state is the lower of two that were found with the d or f orbitals filled differently, by 4 meV per atom."]}, "run_times": {"this_property": ["Our DFT code, HSE06 single point with band energies, 2 runs (26 atoms, 75 k-points, bands at 9 k-points, spin-polarised): 16 to 18 min each on 32 vCPUs (AMD EPYC).", "Our DFT code, PBEsol+U single point, 2 runs (26 atoms, 9 k-points, spin-polarised): 21 to 31 s each on 4 vCPUs (Intel Xeon 6975P-C).", "Our DFT code, PBEsol+U search for the lowest filling of the orbitals (26 atoms, 9 k-points, spin-polarised, light settings): 13 s on 4 vCPUs (AMD EPYC 9R45).", "Together these used 18 vCPU-hours."]}}